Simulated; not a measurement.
{"formula": "ZnAl2O4", "space_group": "Fd-3m", "property": "relaxed structure and ground state", "method": {"name": "LDA", "program": "dft", "in_general": "The crystal is relaxed with density functional theory in a plane-wave PAW code, using LDA, the local density approximation, with spin. DFT starts from a learned potential's guess (PET-MAD or PET-OMat) where that lies near the starting structure, and from the starting structure too where the guess goes far. A few collinear magnetic orders are tried wherever a moment survives, and the relaxation keeps the starting symmetry unless such an order lowers it. All this is at 0 K, for perfectly ordered crystals, without zero-point energy, spin–orbit coupling, a Hubbard U or long-range dispersion forces.", "caveats": ["Its PAW files were made for PBE, and in tests two programs' LDA formation energies typically differed by 0.01 eV per atom, and by 0.02 in oxides."]}, "structure": {"origin_choice": 2, "cell": {"a": 8.006}, "sites": [["Zn", "8a", 0.125, 0.125, 0.125], ["Al", "16d", 0.5, 0.5, 0.5], ["O", "32e", 0.2637, 0.2637, 0.2637]], "relaxed_in": "LDA", "starting_structure": "a measured one from the Crystallography Open Database", "before_relaxation": {"space_group": "Fd-3m", "origin_choice": 2, "cell": {"a": 8.085}, "sites": [["Zn", "8a", 0.125, 0.125, 0.125], ["Al", "16d", 0.5, 0.5, 0.5], ["O", "32e", 0.2644, 0.2644, 0.2644]]}}, "values": {"volume_Å3_per_atom": 9.16, "density_g_per_cm3": 4.75, "formation_energy_eV_per_atom": -2.988, "band_gap_eV": 4.26, "least_direct_gap_eV": 4.26, "magnetic_order": "none"}, "measured": ["Measured at an unlisted temperature: a = 8.085 Å (Popovic et al., American Mineralogist, 2009; COD 9013642). The relaxed volume is 2.9% smaller. In the measured cell, the relaxed fractional coordinates put every atom within 0.01 Å of its measured place."], "notes_on_the_results": {"notes": ["Relaxed ZnAl₂O₄: space group Fd-3m, 14 atoms in the primitive cell, 9.16 Å³ per atom, 4.75 g/cm³", "Neighbours: Zn has 4 O at 1.92 Å [ZnO₄ tetrahedron]. Al has 6 O at 1.90 Å [AlO₆ octahedron, angles 83 to 97°]. O has 3 Al at 1.90 Å and 1 Zn at 1.92 Å. The shortest Al–Al distance is 2.83 Å, Zn–Al 3.32 Å and Zn–Zn 3.47 Å.", "Formation energy: −2.988 eV per atom, from hcp Zn (space group P6_3/mmc), fcc Al (space group Fm-3m) and O₂ molecules.", "Magnetism: no moments survive from a start with parallel spins.", "Band gap (LDA): 4.26 eV, direct, at Γ."]}, "run_times": {"this_calculation": ["LDA single point, 2 runs (14 atoms): 2 s (7×7×7 k-mesh) and 3 s (4×4×4 k-mesh, spin-polarised) on 4 vCPUs (Intel Xeon).", "LDA relaxation (14 atoms, 4×4×4 k-mesh, 5 steps): 4 s on 4 vCPUs (Intel Xeon).", "LDA single point with band energies, 2 runs (14 atoms, 4×4×4 k-mesh): 2 s (bands at 11 k-points) and 3 s (bands at 32 k-points) on 4 vCPUs (Intel Xeon).", "Together these used 56 vCPU-seconds."]}}